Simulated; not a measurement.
{"formula": "Mg4Pd3Pt2", "space_group": "P-3m1", "property": "optical response and colour of a metal", "method": {"name": "r²SCAN", "program": "dft", "known_error": "In our tests on 21 metals, its reflectance near 633 nm missed the measured one by 4 percentage points in the median, but by 19 to 28 in copper, TiN and AuAl₂, and in an earlier test by 38 in VN."}, "notes": ["The spectrum is that of independent particles, without local fields or spin–orbit coupling. The free electrons' damping isn't calculated, but taken as 0.1 eV. The transitions between bands are smeared by 0.1 eV, and their lifetimes, which would smooth peaks and dips, are left out.", "A reflectance is a flat surface's at normal incidence, and the colour is that of its mirror reflection in daylight. They and ε are means over polarisations. The film is free-standing and has that mean ε, and the sunlight is AM1.5G. The sphere is far smaller than the wavelength, and a value for a range is a mean over photon energy.", "The lowest plasmon is taken as the first energy at which ε₁ rises through zero with an ε₂ under 2, or under 5 if that zero is sharp. The strongest peak of energy loss can lie far higher. Over 8 eV ε₁ often grazes zero, so the plasmon can be many eV wide, and another zero could have counted. Its energy hasn't been tested against measurement."], "values": {"unscreened_plasma_energy_of_free_electrons_eV": 5.43, "least_unscreened_plasma_energy_over_polarisations_eV": 5.37, "polarisation_of_plasmon_and_onset": "none, as they are those of the mean ε", "lowest_plasmon_eV": 13.6, "interband_onset_eV": null, "reflectance_percent": {"450 nm": 54, "550 nm": 63, "633 nm": 64, "650 nm": 65}, "permittivity_at_633_nm": {"ε1": -9.4, "ε2": 14}, "interband_ε2": {"0.5 eV": 77, "0.75 eV": 55, "1 eV": 40, "1.25 eV": 23, "1.5 eV": 16, "2 eV": 13, "3 eV": 8.7, "5 eV": 4.8}, "plasmonic_quality_−ε1/ε2_at_633_nm": 0.68, "colour_CIELAB": {"L*": 83, "a*": -1, "b*": 7, "C*": 8}, "sunlight_absorbed_by_an_opaque_piece_percent": 31, "daylight_through_a_10_nm_film_percent": 32, "width_of_hyperbolic_range_eV": 0.0, "absorption_of_a_small_sphere_in_water_um2_per_um3": {"400 to 700 nm": 24, "700 to 1350 nm": 4.4}, "mean_interband_ε2_from_800_to_2500_nm": 39}, "structure": {"cell": {"a": 4.406, "c": 8.305}, "sites": [["Mg", "2c", 0, 0, 0.3287], ["Mg", "2d", "1/3", "2/3", 0.1071], ["Pd", "1a", 0, 0, 0], ["Pd", "2d", "1/3", "2/3", 0.43], ["Pt", "2d", "1/3", "2/3", 0.779]], "relaxed_in": "r²SCAN", "starting_structure": "a calculated one from the Alexandria database"}, "ground_state": {"method": "r²SCAN", "program": "dft", "energy_above_hull_meV_per_atom": 60, "magnetic_order": "none"}, "notes_on_the_results": {"notes": ["The free electrons' plasma energy is 5.43 eV (5.4 across c and 5.5 along c). The mean ε₁ first rises through zero at 6.78 eV, but with an ε₂ of 2.7 that is too damped to count as a plasmon. With such a loss a zero counts only if its width is under a fifth of its energy, and this one's width is more than that energy. The lowest zero that is sharp, or has little loss, is the plasmon at 13.60 eV.", "The mean ε₂ of the transitions between bands is already over 1 at 0.3 eV, the lowest energy that is looked at, so no onset is given. A clear window, in which it stays under 1 just above the plasmon, is looked for only where the plasmon lies under 5 eV.", "At 633 nm, depending on the polarisation, it reflects 62% across c and 70% along c, a contrast of 9 points by the unrounded values.", "The absorption of a small sphere of it in water has no strong, clear peak between 0.5 and 5 eV, but rises to 97 μm² per μm³ by 5 eV. The sphere's plasmon needs ε₁ near −3.5 and a small ε₂.", "From 6.42 eV to 6.97 eV, ε₁ is negative for one polarisation and positive for another. But to count as hyperbolic it has to be larger in size than ε₂ in both, and no such range is 0.05 eV wide. Within that stretch it comes nearest at 6.65 eV, where ε is −0.25 + 2.8i across c and 0.23 + 2.7i along c."]}, "run_times": {"this_property": ["r²SCAN single point with independent-particle optics (9 atoms, 576 k-points, 135 bands, k·p interpolation between the k-points): 2.0 min on 4 vCPUs (AMD EPYC)."]}}